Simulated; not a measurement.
{"formula": "C8H20Cl2N2O3Pt", "space_group": "P-1", "property": "refractive index and optical absorption", "method": {"name": "r²SCAN+rVV10 by independent particles, moved to HSE06's gap, without excitons, local fields, phonons or spin–orbit coupling", "program": "dft", "known_error": "In our tests on three crystals of molecules or rare-gas atoms the refractive index was 6 to 9% too high, partly because their relaxed cells are denser than the measured ones."}, "notes": ["If p, d or f levels of Pt form a band edge, spin–orbit coupling mixes them, which can brighten a weak or forbidden transition, though not one that parity forbids, and can shrink the spread between polarisations.", "If this gap lies between the filled and the empty d levels of Pt, excitations within that shell can absorb light far below it.", "The onsets rest on HSE06's gap, which is too narrow in such crystals, and leave out excitons, which lower a real edge and so take back much of that error, or reverse it. In our two tests, that gap lay 0.3 and 0.4 eV above the measured edge of absorption.", "Coordinates of k are in the reciprocal axes of the conventional cell.", "The remaining notes are on the crystal's structure and ground state.", "In a crystal of molecules, the gap in r²SCAN+rVV10 was typically 35 to 45% narrower than by G₀W₀ in our tests."], "structure": {"cell": {"a": 7.345, "b": 7.68, "c": 12.637, "alpha": 101.7, "beta": 97.64, "gamma": 109.58}, "sites": [["N", "2i", 0.0955, 0.0338, 0.1619], ["N", "2i", 0.3788, 0.4103, 0.2466], ["H", "2i", 0.0312, 0.9845, 0.2238], ["H", "2i", 0.0192, 0.9394, 0.0849], ["H", "2i", 0.0921, 0.6307, 0.4819], ["H", "2i", 0.0988, 0.8558, 0.4613], ["H", "2i", 0.0745, 0.3593, -0.0034], ["H", "2i", 0.3, 0.8434, 0.5494], ["H", "2i", 0.2551, 0.2858, 0.6424], ["H", "2i", 0.3274, 0.9402, 0.2042], ["H", "2i", 0.3325, 0.5134, 0.402], ["H", "2i", 0.3086, 0.4575, 0.5648], ["H", "2i", 0.3594, 0.0768, 0.1071], ["H", "2i", 0.3592, 0.2267, 0.3509], ["H", "2i", 0.3329, 0.2351, 0.5191], ["H", "2i", 0.3706, 0.6469, 0.0958], ["H", "2i", 0.3455, 0.5151, 0.7964], ["H", "2i", 0.3857, 0.6806, 0.3237], ["H", "2i", 0.3829, 0.3159, 0.9162], ["H", "2i", 0.4274, 0.2202, 0.7893], ["H", "2i", 0.4524, 0.3547, 0.092], ["H", "2i", 0.426, 0.7264, 0.7072], ["Pt", "2i", 0.0674, 0.2919, 0.1776], ["C", "2i", 0.0517, 0.8244, 0.6208], ["C", "2i", 0.1385, 0.7832, 0.5211], ["C", "2i", 0.3074, 0.0645, 0.1829], ["C", "2i", 0.3545, 0.3497, 0.5923], ["C", "2i", 0.4151, 0.2431, 0.2762], ["C", "2i", 0.429, 0.5701, 0.3487], ["C", "2i", 0.5061, 0.4722, 0.1666], ["C", "2i", 0.4862, 0.344, 0.8615], ["O", "2i", -0.0034, 0.6837, 0.6666], ["O", "2i", 0.0393, 0.9823, 0.6523], ["O", "2i", 0.1186, 0.2696, 0.0262], ["Cl", "2i", 0.0345, 0.5883, 0.1868], ["Cl", "2i", 0.2673, 0.8687, 0.8986]], "relaxed_in": "r²SCAN+rVV10", "starting_structure": "a measured one from the Crystallography Open Database"}, "values": {"refractive_index_at_long_wavelengths": 1.74, "electronic_permittivity": 3.02, "refractive_index_at_589_nm": 1.77, "refractive_index_at_589_nm_by_polarisation": {"at 14° from c": 1.74, "at 11° from b": 1.78, "at 18° from a": 1.8}, "birefringence_at_long_wavelengths": 0.05, "birefringence_at_589_nm": 0.062, "abbe_number": 31, "onset_of_direct_absorption_at_1_per_μm_eV": 4.23, "onset_above_band_gap_eV": 0.12, "onset_of_direct_absorption_at_10_per_μm_eV": 4.68, "direct_absorption_at_589_nm_per_μm": 0, "efficiency_of_an_ideal_solar_cell_0.5_μm_thick_by_direct_absorption_percent": 0.0}, "ground_state": {"method": "r²SCAN+rVV10", "program": "dft", "energy_above_hull_meV_per_atom": 170, "magnetic_order": "none"}, "notes_on_the_results": {"notes": ["Every transition is moved up by 1.29 eV, which makes the least direct gap 4.13 eV, as in HSE06. The band gap in HSE06 is 4.10 eV, and without phonons nothing is absorbed between the two.", "The transition across r²SCAN+rVV10's least direct gap, at the zone-boundary point k = (0, 0, 0.5), is weak: its Kane energy 2|p|²/m is 0.05 eV, as a mean over polarisations. The first transition at that point whose mean Kane energy is 1 eV or more lies 1.69 eV higher.", "Some polarisation reaches 1 per μm at 4.13 eV, and at 4.61 eV all of them do, a spread of 0.48 eV. The first polarisation lies at 21° from a and the last at 11° from c, 74° apart.", "Up to 11 eV, the mean ε₂, smoothed by 0.1 eV, has peaks of 4.5 at 6.3 eV and 1.2 at 8.6 eV."]}, "run_times": {"this_property": ["HSE06 single point with band energies (72 atoms, 18 k-points, bands at 6 k-points): 26 s on 32 vCPUs (AMD EPYC).", "r²SCAN+rVV10 single point with independent-particle optics (72 atoms, 32 k-points, 16-point k-mesh for the optics, 285 bands, k·p interpolation between the k-points): 97 s on 16 vCPUs (Intel Xeon).", "r²SCAN+rVV10 single point with independent-particle optics (72 atoms, 32 k-points, 1 k-point for the optics, 108 empty bands): 46 s on 16 vCPUs (Intel Xeon).", "Together these used 52 vCPU-minutes."]}}